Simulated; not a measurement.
{"formula": "TiCoRuGe", "space_group": "F-43m", "property": "Bader charges", "method": {"name": "r²SCAN, with Bader's analysis of the density", "program": "our DFT code", "known_error": "In our tests on over 100 crystals, our DFT code's and VASP's mean charges of an element differed by 0.01 e in the median, and by about 0.3 e at most, in perchlorates, where our DFT code's match a calculation with all the electrons."}, "notes": ["A Bader charge is not an oxidation state: in a salt it's usually smaller, and in an alloy it also counts how the atoms share the space.", "Our own script averages the atoms' charges, and gives any maximum of the density on a bond between two like atoms of a non-metal or metalloid to those atoms.", "Electrons between the atoms, as in an electride, count as an atom's unless the density has a maximum there.", "The remaining notes are on the crystal's structure and ground state.", "r²SCAN puts the magnetic metals Cr, Fe and Co too low in energy beside many of their compounds, so one that has been made can seem unstable, most of all where that element is among its competing phases.", "r²SCAN can give a metal moments that are too large, or that the real one lacks, and can choose the wrong order."], "structure": {"cell": {"a": 5.949}, "sites": [["Ti", "4a", 0, 0, 0], ["Co", "4c", 0.25, 0.25, 0.25], ["Ru", "4d", 0.75, 0.75, 0.75], ["Ge", "4b", 0.5, 0.5, 0.5]], "relaxed_in": "r²SCAN", "starting_structure": "a calculated one from the Open Quantum Materials Database"}, "values": {"mean_charges_e": {"Ti": 1.39, "Co": -0.23, "Ru": -1.03, "Ge": -0.13}, "mean_basin_volumes_Å3": {"Ti": 9.0, "Co": 12.2, "Ru": 17.3, "Ge": 14.0}}, "ground_state": {"method": "r²SCAN", "program": "our DFT code", "energy_above_hull_meV_per_atom": 86, "magnetic_order": "antiferromagnetic"}, "run_times": {"this_property": ["Our DFT code, r²SCAN single point with Bader charges (8 atoms, 810 k-points, spin-polarised): 3.8 min on 4 vCPUs (Intel Xeon)."]}}